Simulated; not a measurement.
{"formula": "Fr2CeAgBr6", "space_group": "Fm-3m", "property": "refractive index and optical absorption", "method": {"name": "r²SCAN+U by independent particles, moved to HSE06's gap, without excitons, local fields, phonons or spin–orbit coupling", "program": "dft", "known_error": "We have no test on magnets, and in our tests on 54 other crystals with direct gaps over 1.2 eV, it missed the refractive index measured below the gap by 3% on average."}, "notes": ["Spin–orbit coupling, which is left out, splits a partly filled f shell, and may change the gap and this spectrum markedly.", "The onsets share the error of HSE06's gap. We have no test on such magnets, and in our tests on 44 magnetic insulators of 3d metals HSE06 missed the measured gap by 0.7 eV on average.", "The remaining notes are on the crystal's structure and ground state.", "Nearly all the compounds of Fr from which the hull is built are copies of like elements' compounds, so a missing competing phase is likelier than usual.", "In our tests on UO₂, CeO₂ and CeF₃, the gap in r²SCAN+U was about 1 to 3 eV too narrow (against the measured gaps in Chen and Kaltsoyannis, J. Phys. Chem. C 126, 11426, 2022; Lukens et al., Chemical Science, 2023; and Itoh et al., Journal of Luminescence, 2009).", "r²SCAN+U can choose the wrong magnetic order, or give one to a crystal that really has none."], "caution": "Some of these results are doubtful; see the notes after them.", "structure": {"cell": {"a": 11.503}, "sites": [["Fr", "8c", 0.25, 0.25, 0.25], ["Ag", "4a", 0, 0, 0], ["Ce", "4b", 0.5, 0.5, 0.5], ["Br", "24e", 0.248, 0, 0]], "relaxed_in": "r²SCAN+U (U = 1 eV on Ce)", "starting_structure": "a guess, made by putting other elements into another crystal's structure, with its cell estimated from like compounds, by learned potentials and a fit to DFT's volumes"}, "values": {"refractive_index_at_long_wavelengths": 1.73, "electronic_permittivity": 2.98, "refractive_index_at_589_nm": 1.75, "abbe_number": 45, "onset_of_direct_absorption_at_1_per_μm_eV": 5.55, "onset_above_band_gap_eV": 1.0, "onset_of_direct_absorption_at_10_per_μm_eV": 6.9, "direct_absorption_at_589_nm_per_μm": 0, "efficiency_of_an_ideal_solar_cell_0.5_μm_thick_by_direct_absorption_percent": 0.0}, "ground_state": {"method": "r²SCAN+U", "program": "dft", "energy_above_hull_meV_per_atom": 0, "magnetic_order": "ferromagnetic", "kind_of_order_is_decided_in_this_method": false}, "notes_on_the_results": {"notes": ["Every transition is moved up by 2.55 eV, which makes the least direct gap 4.62 eV, as in HSE06. The band gap in HSE06 is 4.56 eV, and without a phonon or the flip of a spin nothing is absorbed between the two.", "The transition across r²SCAN+U's least direct gap, at L, is forbidden or nearly so: its Kane energy 2|p|²/m is under 0.01 eV. No transition at that point up to 3.0 eV higher has a mean Kane energy of 1 eV.", "Direct absorption that is under 1 per μm, but can still matter in a thick piece, begins at the least direct gap of 4.62 eV.", "Up to 12 eV, the mean ε₂, smoothed by 0.1 eV, has 5 peaks, of which the lowest in energy and the most prominent are 0.44 at 5.9 eV, 5.0 at 8.2 eV, 3.7 at 8.9 eV and 3.8 at 9.8 eV.", "The shift exceeds the gap that it corrects, so the strength of the absorption near the edge is uncertain. Where that absorption is strong, the index is uncertain too, even at long wavelengths. In a magnet one shift for all transitions is crude, and those within an ion's own shell, which colour many such crystals, are missing. r²SCAN+U misplaces the f levels of Ce, so the transitions from or to them are unreliable.", "The remaining notes are on the crystal's structure and ground state.", "The magnetic order is undecided, since the lowest states are too close to rank with confidence. The spins lie 8.1 Å or more apart and hardly couple, so they would be paramagnetic at all but the lowest temperatures."]}, "run_times": {"this_property": ["HSE06 single point with band energies (10 atoms, 3×3×3 k-mesh, bands at 3 k-points, spin-polarised): 2.9 min on 32 vCPUs (Intel Xeon).", "r²SCAN+U single point with independent-particle optics, 2 runs (10 atoms, 128 k-points, spin-polarised): 94 s (1 k-point for the optics, 34 empty bands) and 17 min (77 empty bands, k·p interpolation between the k-points) on 4 vCPUs (Intel Xeon).", "Together these used 2.8 vCPU-hours."]}}